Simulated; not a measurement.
{"material": "HfO2 with Ba on 3.12% of the cation sites and compensating vacancies on 1.56% of the O sites, as a (111) film at 0% biaxial strain", "wanted": "its permittivity, stiffness and piezoelectric constants", "series": ["Fluorite oxides with 1 Ba on cation sites and 1 anion vacancy, in a cell of 32 formula units, as a (111) film at 0% strain: the host changes", "HfO2 with 1 X on cation sites and 1 anion vacancy, in a cell of 32 formula units, as a (111) film at 0% strain: the element X changes", "HfO2 with n Ba on cation sites and n anion vacancies, in a cell of 32 formula units, as a (111) film at 0% strain: the number n changes", "HfO2 with 1 Ba on cation sites and 1 anion vacancy, in a cell of 32 formula units, as a (111) film: the strain changes"], "method": "Plane-wave PAW DFT in our DFT code, at 0 K, in a neutral periodic cell of 32 formula units, Hf31BaO63, with a smooth cutoff centred at 570 eV (510 in HSE06). Structures were searched with the learned potential PET-MAD, and relaxed on the forces of r²SCAN+rVV10. The cations are in one fixed quasi-random arrangement. Vacancies and guest anions are on the lowest sites that a search of each stress-free phase found. The search for the tetragonal phase leans against forms in which Hf and Zr lose their eighth bond, so such a form can lie lower. The film is a bulk cell with no surfaces, whose plane is held at this strain from the same composition's stress-free polar phase (positive is tensile). It can stretch and shear out of that plane. The other phases are clamped to that plane, each in the lowest of the orientations that fit it best. One that wasn't found may last in an orientation that fits less well. Values in r²SCAN, PBEsol and LDA are each relaxed again in that functional, on its own lattice. Gaps are between the last filled and the first empty level on four k-points that include Γ, after a search for lower electronic states, and HSE06's are on the r²SCAN+rVV10 structures. Optical permittivities and Born charges are by perturbation theory, on k-points that our DFT code refines. The ions' harmonic response, the stiffness and the Berry phases are by finite differences on the k-point (¼, ¼, ¼).", "definitions": "Permittivities are relative and at fixed strain, stiffnesses are at fixed field, and piezoelectric constants are the proper ones. All are those of one domain, with no part from moving walls, hopping defects or a change of phase. Axes 1, 2 and 3 are x, y and z, which lie along or near each cell's a, b and c. In the polar phase a is the long axis, and c points along the polarisation as counted from the fluorite structure. The tetragonal phase has a cell like the fluorite's, and its fourfold axis is that of its largest shift, which is usually a. d33f is along the normal of the film, with the plane across it clamped. A mean is a third of the trace. Stiffnesses are the slopes of the stress in the strained state, and C13 is that of σ3. The effective polar frequency is that at which one vibration with all the Born charges' strength would give the ions' part of the permittivity. The shifts are means along axis 3, for a field or a strain along it, and linearity is tested only there. Coordinations are Hoppe's effective ones.", "known_errors": ["Mean errors of r²SCAN+rVV10 against measurements at room temperature, with marks that were set beforehand: monoclinic and polar fluorites' static permittivity, 17% on 4 values (mark 25%); bulk yttria-stabilised zirconia's static permittivity, 21% on 4 values (mark 20%) and 44% on 1 change with doping, which misses; doped tetragonal and cubic films' static permittivity, 41% on 6 values (mark 25%), which misses; yttria-stabilised zirconia's optical permittivity, 9% on 1 value (mark 10%).", "For HfO2 and its alloys alone, the sizes were off by these amounts: static permittivity −31 to +145% (8 values).", "For ZrO2 and its alloys alone, the sizes were off by these amounts: static permittivity −11 to +27% (6 values); optical permittivity +9% (1 value).", "Laboratories differ by up to about half on these permittivities. Stiffnesses, piezoelectric constants, strained films and uncompensated vacancies weren't checked against measurements.", "Against denser k-meshes, in one or two doped cells, the semilocal permittivities, stiffnesses and e33 moved by 0.2% at most, and the shears' e by under 2%, but the one k-point splits tetragonal HfO2's two equal principal values by up to 6%.", "In 16 polar cells VASP, along our DFT code's patterns of shifts, differed on average by 2.9% in the ions' part of ε33, 3.7% in e33 and 0.6% in C33.", "In 3 doped hafnias, the standard deviation between two or three quasi-random arrangements was 0 to 2% in the monoclinic phase's mean static permittivity, 1 to 5% in the polar one's, 18 to 39% in the tetragonal one's and 7 to 43% in e33.", "In 5 doped zirconias, the standard deviation between two or three quasi-random arrangements was 0 to 1% in the monoclinic phase's mean static permittivity, 1 to 10% in the polar one's, 2 to 7% in the tetragonal one's and 3 to 32% in e33."], "doubts": ["Some of these results are doubtful; see the notes after them."], "phases": {"polar orthorhombic (Pca2₁)": {"mean_static_permittivity": {"r²SCAN+rVV10": 21.2, "r²SCAN": 22.0, "PBEsol": 22.6, "LDA": 21.4}, "static_permittivity_normal_to_the_film": {"r²SCAN+rVV10": 21.4, "r²SCAN": 22.2, "PBEsol": 22.8, "LDA": 21.5}, "static_permittivity_11_22_33": {"r²SCAN+rVV10": [19.2, 22.3, 22.2], "r²SCAN": [19.8, 23.2, 22.9], "PBEsol": [20.4, 24.1, 23.2], "LDA": [19.4, 22.8, 21.8]}, "mean_optical_permittivity": {"r²SCAN+rVV10": 4.71, "r²SCAN": 4.69, "PBEsol": 5.12, "LDA": 5.14}, "e33_C_per_m2": {"r²SCAN+rVV10": -1.44, "r²SCAN": -1.31, "PBEsol": -1.37, "LDA": -1.55}, "e31_C_per_m2": {"r²SCAN+rVV10": -1.58, "r²SCAN": -1.86, "PBEsol": -1.55, "LDA": -1.27}, "e32_C_per_m2": {"r²SCAN+rVV10": -1.61, "r²SCAN": -1.62, "PBEsol": -1.56, "LDA": -1.54}, "e15_C_per_m2": {"r²SCAN+rVV10": -0.25, "r²SCAN": -0.32, "PBEsol": -0.25, "LDA": -0.17}, "e24_C_per_m2": {"r²SCAN+rVV10": 0.55, "r²SCAN": 0.53, "PBEsol": 0.59, "LDA": 0.62}, "d33f_pm_per_V": {"r²SCAN+rVV10": -2.27, "r²SCAN": -2.63, "PBEsol": -2.29, "LDA": -1.92}, "C11_C22_C33_GPa": {"r²SCAN+rVV10": [389, 379, 380], "r²SCAN": [364, 379, 383], "PBEsol": [370, 362, 364], "LDA": [407, 379, 375]}, "C23_C13_C12_GPa": {"r²SCAN+rVV10": [123, 113, 144], "r²SCAN": [122, 104, 134], "PBEsol": [120, 112, 140], "LDA": [127, 127, 158]}, "C44_C55_C66_GPa": {"r²SCAN+rVV10": [95, 92, 127], "r²SCAN": [93, 85, 122], "PBEsol": [88, 85, 119], "LDA": [93, 94, 129]}, "gap_eV": {"r²SCAN+rVV10": 4.5, "r²SCAN": 4.52, "PBEsol": 3.93, "LDA": 3.91, "HSE06": 5.58}, "lattice_constants_A": {"r²SCAN+rVV10": [5.253, 5.02, 5.066], "r²SCAN": [5.268, 5.034, 5.084], "PBEsol": [5.249, 5.021, 5.065], "LDA": [5.202, 4.98, 5.019]}, "what_explains_them_in_r²SCAN+rVV10": {"volume_per_cation_site_A3": 33.4, "density_g_per_cm3": 10.377, "by_element": {"Ba": {"coordination": 6.9, "bond_A": 2.589, "bader_charge_e": 1.53, "mean_born_charge_e": 2.86, "shift_against_O_pm_per_MV_per_cm": 0.48, "shift_against_O_pm_per_percent_of_strain": -1.69}, "Hf": {"coordination": 6.7, "bond_A": 2.128, "bader_charge_e": 2.73, "mean_born_charge_e": 5.18, "shift_against_O_pm_per_MV_per_cm": 0.73, "shift_against_O_pm_per_percent_of_strain": -1.05}, "O": {"coordination": 3.3, "bond_A": 2.128, "bader_charge_e": -1.37, "mean_born_charge_e": -2.6}}, "mean_stress_in_the_plane_GPa": -0.2, "anions'_mean_polar_shift_A": 0.29, "vacancies'_and_guest_anions'_sites": [{"what": "anion vacancy", "bonded_sites": ["Ba", "Hf", "Hf"], "nearest_dopant_A": 2.0}], "effective_polar_frequency_per_cm": 305, "ions'_part_of_the_permittivity_33": {"linear": 17.5, "between fields of ±1 MV/cm": 17.5}, "with_the_ions_clamped": {"e33_C_per_m2": 0.58, "C33_GPa": 439}, "ions'_part_of_e33_C_per_m2": {"linear": -2.02, "between strains of ±0.5%": -2.02}}}, "tetragonal (P4₂/nmc)": {"orientation": "It has its fourfold axis at about 55° to the film's normal.", "mean_static_permittivity": {"r²SCAN+rVV10": 29.0, "r²SCAN": 30.8, "PBEsol": 31.3, "LDA": 29.0}, "static_permittivity_normal_to_the_film": {"r²SCAN+rVV10": 28.4, "r²SCAN": 30.1, "PBEsol": 30.8, "LDA": 28.2}, "static_permittivity's_principal_values": {"r²SCAN+rVV10": [25.1, 27.7, 34.1], "r²SCAN": [26.3, 29.3, 36.7], "PBEsol": [27.0, 30.0, 37.0], "LDA": [25.6, 27.6, 33.9]}, "mean_optical_permittivity": {"r²SCAN+rVV10": 4.75, "r²SCAN": 4.73, "PBEsol": 5.16, "LDA": 5.18}, "gap_eV": {"r²SCAN+rVV10": 4.78, "r²SCAN": 4.79, "PBEsol": 4.23, "LDA": 4.2, "HSE06": 5.96}, "lattice_constants_A": {"r²SCAN+rVV10": [5.092, 5.098, 5.118], "r²SCAN": [5.105, 5.112, 5.134], "PBEsol": [5.089, 5.096, 5.115], "LDA": [5.046, 5.052, 5.069]}, "share_of_Hf_and_Zr_with_eight_bonds_of_those_that_vacancies_allow": {"r²SCAN+rVV10": 0.52, "r²SCAN": 0.48, "PBEsol": 0.52, "LDA": 0.52}, "what_explains_them_in_r²SCAN+rVV10": {"angles_deg": [88.6, 91.3, 91.0], "volume_per_cation_site_A3": 33.19, "density_g_per_cm3": 10.442, "by_element": {"Ba": {"coordination": 8.5, "bond_A": 2.628, "bader_charge_e": 1.54, "mean_born_charge_e": 2.78, "shift_against_O_pm_per_MV_per_cm": 0.63}, "Hf": {"coordination": 6.8, "bond_A": 2.139, "bader_charge_e": 2.73, "mean_born_charge_e": 5.24, "shift_against_O_pm_per_MV_per_cm": 0.82}, "O": {"coordination": 3.4, "bond_A": 2.143, "bader_charge_e": -1.37, "mean_born_charge_e": -2.62}}, "mean_stress_in_the_plane_GPa": -0.7, "anions'_mean_tetragonal_shift_along_a_b_c_A": [0.04, 0.15, 0.16], "vacancies'_and_guest_anions'_sites": [{"what": "anion vacancy", "bonded_sites": ["Ba", "Hf", "Hf", "Hf"], "nearest_dopant_A": 2.1}], "effective_polar_frequency_per_cm": 252, "ions'_part_of_the_permittivity_33": {"linear": 21.2, "between fields of ±1 MV/cm": 21.2}}}, "monoclinic (P2₁/c)": {"orientation": "It has its long axis (when stress-free) at about 55° to the film's normal, its twofold axis at about 55° to the film's normal and the normal within its acute angle.", "mean_static_permittivity": {"r²SCAN+rVV10": 24.3, "r²SCAN": 24.6, "PBEsol": 24.7, "LDA": 23.1}, "static_permittivity_normal_to_the_film": {"r²SCAN+rVV10": 19.9, "r²SCAN": 20.3, "PBEsol": 20.7, "LDA": 19.7}, "static_permittivity's_principal_values": {"r²SCAN+rVV10": [15.9, 21.8, 35.1], "r²SCAN": [16.1, 22.7, 34.9], "PBEsol": [16.7, 22.8, 34.6], "LDA": [16.0, 21.4, 31.7]}, "mean_optical_permittivity": {"r²SCAN+rVV10": 4.53, "r²SCAN": 4.5, "PBEsol": 4.91, "LDA": 4.94}, "gap_eV": {"r²SCAN+rVV10": 4.47, "r²SCAN": 4.5, "PBEsol": 3.91, "LDA": 3.87, "HSE06": 5.54}, "lattice_constants_A": {"r²SCAN+rVV10": [5.073, 5.159, 5.41], "r²SCAN": [5.083, 5.173, 5.436], "PBEsol": [5.075, 5.158, 5.409], "LDA": [5.037, 5.117, 5.349]}, "what_explains_them_in_r²SCAN+rVV10": {"angles_deg": [84.9, 88.2, 90.5], "volume_per_cation_site_A3": 35.24, "density_g_per_cm3": 9.834, "by_element": {"Ba": {"coordination": 5.9, "bond_A": 2.544, "bader_charge_e": 1.54, "mean_born_charge_e": 2.89, "shift_against_O_pm_per_MV_per_cm": 0.95}, "Hf": {"coordination": 6.1, "bond_A": 2.11, "bader_charge_e": 2.72, "mean_born_charge_e": 5.17, "shift_against_O_pm_per_MV_per_cm": 0.55}, "O": {"coordination": 3.1, "bond_A": 2.115, "bader_charge_e": -1.37, "mean_born_charge_e": -2.59}}, "mean_stress_in_the_plane_GPa": 2.2, "vacancies'_and_guest_anions'_sites": [{"what": "anion vacancy", "bonded_sites": ["Ba", "Hf", "Hf"], "nearest_dopant_A": 2.1}], "effective_polar_frequency_per_cm": 275, "ions'_part_of_the_permittivity_33": {"linear": 13.5, "between fields of ±1 MV/cm": 13.5}}}}, "r²SCAN+rVV10_structure_of_the_polar_phase": {"cell_A": [[10.505, 0.002, -0.008], [0.0, 10.04, -0.008], [0.0, 0.002, 10.133]], "fractional_positions": {"Ba": "0.0082 0.0338 0.0116", "Hf": "0.9800 0.9892 0.5016; 0.0131 0.7603 0.7552; 0.0140 0.7561 0.2492; 0.9825 0.4829 0.9974; 0.9808 0.4960 0.5027; 0.0158 0.2605 0.7393; 0.0098 0.2667 0.2709; 0.7672 0.9875 0.7480; 0.7634 0.9875 0.2500; 0.7388 0.7610 0.0015; 0.7326 0.7585 0.5005; 0.7653 0.4887 0.7508; 0.7642 0.4914 0.2478; 0.7264 0.2559 0.9991; 0.7277 0.2551 0.4979; 0.4830 0.9867 0.9995; 0.4808 0.9873 0.5008; 0.5178 0.7570 0.7508; 0.5156 0.7573 0.2500; 0.4883 0.4941 0.9985; 0.4823 0.4908 0.4977; 0.5170 0.2561 0.7469; 0.5135 0.2562 0.2493; 0.2645 0.9845 0.7525; 0.2647 0.9854 0.2545; 0.2346 0.7532 0.9987; 0.2293 0.7575 0.5012; 0.2662 0.4929 0.7455; 0.2643 0.4904 0.2465; 0.2532 0.2635 0.9875; 0.2352 0.2557 0.4964", "O": "0.8645 0.8514 0.8711; 0.8801 0.8506 0.6243; 0.8668 0.8540 0.3786; 0.8731 0.8399 0.1333; 0.9334 0.5833 0.8200; 0.8137 0.5889 0.5704; 0.9313 0.5857 0.3205; 0.8143 0.5801 0.0650; 0.8677 0.3448 0.8750; 0.8804 0.3557 0.6232; 0.8630 0.3549 0.3778; 0.8874 0.3442 0.1264; 0.9309 0.0894 0.7758; 0.8072 0.0820 0.5518; 0.9354 0.0859 0.3063; 0.7906 0.0914 0.0758; 0.6162 0.8938 0.8772; 0.6300 0.8932 0.6252; 0.6142 0.8922 0.3759; 0.6290 0.8938 0.1261; 0.6825 0.6575 0.8181; 0.5639 0.6591 0.5676; 0.6822 0.6576 0.3193; 0.5674 0.6595 0.0705; 0.6164 0.3944 0.8727; 0.6314 0.3932 0.6240; 0.6138 0.3937 0.3737; 0.6328 0.3921 0.1248; 0.6797 0.1570 0.8176; 0.5617 0.1579 0.5687; 0.6782 0.1592 0.3183; 0.5494 0.1632 0.0650; 0.3707 0.8511 0.8766; 0.3800 0.8533 0.6273; 0.3657 0.8503 0.3773; 0.3857 0.8557 0.1258; 0.4328 0.5900 0.8193; 0.3156 0.5890 0.5682; 0.4303 0.5859 0.3152; 0.3155 0.5826 0.0672; 0.3727 0.3576 0.8676; 0.3831 0.3526 0.6201; 0.3632 0.3533 0.3695; 0.3858 0.3563 0.1205; 0.4258 0.0923 0.8233; 0.3120 0.0870 0.5696; 0.4301 0.0874 0.3202; 0.2922 0.0852 0.0685; 0.1287 0.8820 0.8709; 0.1278 0.8967 0.6252; 0.1143 0.8933 0.3778; 0.1453 0.8699 0.1370; 0.1802 0.6522 0.8201; 0.0644 0.6601 0.5734; 0.1821 0.6545 0.3257; 0.0701 0.6414 0.0767; 0.1216 0.3911 0.8753; 0.1343 0.3935 0.6228; 0.1163 0.3999 0.3764; 0.1305 0.3536 0.1221; 0.1751 0.1540 0.8259; 0.0615 0.1677 0.5525; 0.1786 0.1576 0.3144"}}, "notes_on_the_results": {"doubts": ["In every method the tetragonal cell has distorted with the cell's own period, and only 48 to 52% of the Hf and Zr that could have eight bonds keep them. That can halve its permittivity.", "In r²SCAN+rVV10 and r²SCAN the monoclinic cell lies 26 to 27% of the way from the pure phase to the polar phase, so its permittivity can be far from an undistorted one's."]}, "run_times": ["one phase's search with PET-MAD, and its r²SCAN+rVV10 relaxations in our DFT code, 3 runs (95 atoms): 402 to 1,576 s each on 4 vCPUs (AMD EPYC).", "one phase's search with PET-MAD, and its r²SCAN+rVV10 relaxations in our DFT code, 3 runs (95 atoms): 606 to 2,092 s each on 8 vCPUs (AMD EPYC).", "one phase's r²SCAN+rVV10 relaxations in our DFT code as a clamped film, with starts and steps from PET-MAD, 3 runs (95 atoms): 279 to 574 s each on 8 vCPUs (Intel Xeon).", "r²SCAN+rVV10 relaxations and responses to fields and strains, for 3 phases, in our DFT code (95 atoms): 5,643 s on 16 vCPUs (Intel Xeon 6975P-C).", "the phases relaxed again in r²SCAN, in our DFT code, with steps from PET-MAD (95 atoms): 227 s on 8 vCPUs (Intel Xeon).", "r²SCAN relaxations and responses to fields and strains, for 3 phases, in our DFT code (95 atoms): 1,680 s on 16 vCPUs (AMD EPYC 9R45).", "the phases relaxed again in PBEsol, in our DFT code, with steps from PET-MAD (95 atoms): 203 s on 8 vCPUs (Intel Xeon).", "PBEsol relaxations and responses to fields and strains, for 3 phases, in our DFT code (95 atoms): 1,216 s on 16 vCPUs (AMD EPYC 9R45).", "the phases relaxed again in LDA, in our DFT code, with steps from PET-MAD (95 atoms): 171 s on 8 vCPUs (Intel Xeon).", "LDA relaxations and responses to fields and strains, for 3 phases, in our DFT code (95 atoms): 1,022 s on 16 vCPUs (AMD EPYC 9R45).", "HSE06 single points in our DFT code, with a search for lower electronic states (95 atoms): 31 s on one H100."]}